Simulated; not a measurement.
{"formula": "C20H18N4NiO6", "space_group": "P-1", "property": "electric field gradients and quadrupole couplings", "method": {"name": "r²SCAN+rVV10", "program": "our DFT code", "known_error": "In our tests on 74 crystals, none a known magnet or with a U, 83 quadrupole couplings lay typically 10% from the measured ones, but small ones can be far off, and in four salts with nearly degenerate d orbitals Fe's Mössbauer splittings were mostly 1.6 to 3 times too large."}, "notes": ["The gradients are for atoms at rest. Vzz is the tensor's principal value of largest size. A coupling is the size of eQVzz/h, for the isotope's tabulated quadrupole moment Q (Stone, IAEA, INDC(NDS)-0833, 2021). A site's number counts its element's sites in the structure's order.", "The gradient at Ni is less sure than the known error says. In our repeats of gradients over 0.3 × 10²¹ V/m² that passed our other checks, our DFT code's and VASP's sizes differed by over a quarter at 17 of 48 sites of Ni and 12 of 44 of Ir, against 4% of all others.", "The gradients are those of the magnetic state, whose order, uneven filling of the orbitals or slight distortion can give a site a gradient or an asymmetry that the structure's symmetry forbids. Where it makes a site's atoms differ, the largest is given. An NQR line leaves out the hyperfine field of that order, which would split it.", "Our tests had no ²H, and no ¹⁴N in a molecule. Where water or a CH₃, NH₃ or NH₄ group turns, a measured coupling is an average, and can be far smaller.", "The remaining notes are on the crystal's structure and ground state.", "Without a U, the gap in r²SCAN+rVV10 of a compound with moments on an open d shell can be several times too narrow.", "r²SCAN+rVV10 can choose the wrong magnetic order, or give one to a crystal that really has none."], "caution": "Some of these results are doubtful; see the notes after them.", "structure": {"cell": {"a": 6.454, "b": 6.964, "c": 10.195, "alpha": 79.79, "beta": 81.82, "gamma": 74.73}, "sites": [["N", "2i", 0.2203, 0.7392, 0.0565], ["N", "2i", 0.3482, 0.7001, 0.1565], ["H", "2i", 0.0439, 0.4713, 0.3733], ["H", "2i", 0.0166, 0.7972, 0.4398], ["H", "2i", 0.1158, 0.9043, 0.7611], ["H", "2i", 0.1156, 0.5553, 0.9555], ["H", "2i", 0.224, 0.3845, 0.7889], ["H", "2i", 0.3024, 0.9781, 0.8006], ["H", "2i", 0.3528, 0.9139, 0.4151], ["H", "2i", 0.3883, 0.822, 0.1841], ["H", "2i", 0.3833, 0.2225, 0.4174], ["Ni", "1a", 0, 0, 0], ["C", "2i", 0.1001, 0.5842, 0.6165], ["C", "2i", 0.1341, 0.7346, 0.5121], ["C", "2i", 0.2063, 0.5624, 0.034], ["C", "2i", 0.2511, 0.5028, 0.7083], ["C", "2i", 0.3187, 0.1924, 0.1205], ["C", "2i", 0.3197, 0.4046, 0.1216], ["C", "2i", 0.322, 0.8019, 0.4989], ["C", "2i", 0.4135, 0.5009, 0.1991], ["C", "2i", 0.436, 0.5759, 0.6985], ["C", "2i", 0.4713, 0.7242, 0.5921], ["O", "2i", 0.1428, 0.0091, 0.8021], ["O", "2i", 0.1944, 0.1699, 0.042], ["O", "2i", 0.4318, 0.0509, 0.1956]], "relaxed_in": "r²SCAN+rVV10", "starting_structure": "a measured one from the Crystallography Open Database"}, "values": {"sites": {"N1": {"Vzz_1e21_V_per_m2": 7.4, "asymmetry": 0.77, "Vzz_axis": "at 57° to its shortest bond (to C)", "isotope": "14N", "quadrupole_coupling_size_MHz": 3.66, "highest_NQR_line_MHz": 3.45}, "N2": {"Vzz_1e21_V_per_m2": 6.01, "asymmetry": 0.79, "Vzz_axis": "at 78° to the line to its nearest atom, an H", "isotope": "14N", "quadrupole_coupling_size_MHz": 2.97, "highest_NQR_line_MHz": 2.81}, "H1": {"Vzz_1e21_V_per_m2": 2.89, "asymmetry": 0.05, "isotope": "2H", "quadrupole_coupling_size_MHz": 0.199, "highest_NQR_line_MHz": 0.152}, "H2": {"Vzz_1e21_V_per_m2": 2.82, "asymmetry": 0.06, "isotope": "2H", "quadrupole_coupling_size_MHz": 0.195, "highest_NQR_line_MHz": 0.149}, "H3": {"Vzz_1e21_V_per_m2": 4.28, "asymmetry": 0.09, "isotope": "2H", "quadrupole_coupling_size_MHz": 0.296, "highest_NQR_line_MHz": 0.228}, "H4": {"Vzz_1e21_V_per_m2": 3.0, "asymmetry": 0.05, "isotope": "2H", "quadrupole_coupling_size_MHz": 0.208, "highest_NQR_line_MHz": 0.158}, "H5": {"Vzz_1e21_V_per_m2": 2.77, "asymmetry": 0.06, "isotope": "2H", "quadrupole_coupling_size_MHz": 0.192, "highest_NQR_line_MHz": 0.146}, "H6": {"Vzz_1e21_V_per_m2": 2.91, "asymmetry": 0.13, "isotope": "2H", "quadrupole_coupling_size_MHz": 0.201, "highest_NQR_line_MHz": 0.158}, "H7": {"Vzz_1e21_V_per_m2": 2.78, "asymmetry": 0.05, "isotope": "2H", "quadrupole_coupling_size_MHz": 0.192, "highest_NQR_line_MHz": 0.147}, "H8": {"Vzz_1e21_V_per_m2": 2.32, "asymmetry": 0.21, "isotope": "2H", "quadrupole_coupling_size_MHz": 0.16, "highest_NQR_line_MHz": 0.129}, "H9": {"Vzz_1e21_V_per_m2": 2.9, "asymmetry": 0.07, "isotope": "2H", "quadrupole_coupling_size_MHz": 0.201, "highest_NQR_line_MHz": 0.154}, "Ni": {"Vzz_1e21_V_per_m2": -6.49, "asymmetry": 0.21, "isotope": "61Ni", "quadrupole_coupling_size_MHz": 25.4, "highest_NQR_line_MHz": 12.8}, "C1": {"Vzz_1e21_V_per_m2": 3.1, "asymmetry": 0.07}, "C2": {"Vzz_1e21_V_per_m2": 3.11, "asymmetry": 0.1}, "C3": {"Vzz_1e21_V_per_m2": 2.4, "asymmetry": 0.96}, "C4": {"Vzz_1e21_V_per_m2": 2.91, "asymmetry": 0.17}, "C5": {"Vzz_1e21_V_per_m2": 3.46, "asymmetry": 0.29}, "C6": {"Vzz_1e21_V_per_m2": 0.74, "asymmetry": 0.8}, "C7": {"Vzz_1e21_V_per_m2": 3.18, "asymmetry": 0.01}, "C8": {"Vzz_1e21_V_per_m2": -2.19, "asymmetry": 0.31}, "C9": {"Vzz_1e21_V_per_m2": 2.17, "asymmetry": 0.76}, "C10": {"Vzz_1e21_V_per_m2": 2.93, "asymmetry": 0.18}, "O1": {"Vzz_1e21_V_per_m2": -13.2, "asymmetry": 0.86, "isotope": "17O", "quadrupole_coupling_size_MHz": 8.2, "highest_NQR_line_MHz": 2.22}, "O2": {"Vzz_1e21_V_per_m2": -13.7, "asymmetry": 0.71, "isotope": "17O", "quadrupole_coupling_size_MHz": 8.46, "highest_NQR_line_MHz": 2.35}, "O3": {"Vzz_1e21_V_per_m2": -12.1, "asymmetry": 0.71, "isotope": "17O", "quadrupole_coupling_size_MHz": 7.48, "highest_NQR_line_MHz": 2.08}}}, "ground_state": {"method": "r²SCAN+rVV10", "program": "our DFT code", "energy_above_hull_meV_per_atom": 189, "magnetic_order": "ferromagnetic", "kind_of_order_is_decided_in_this_method": false}, "notes_on_the_results": {"notes": ["By Löwdin's projections, N1's p orbital along the axis of Vzz holds 1.02 electrons, and the two across it 1.41 each on average; N2's p orbital along the axis of Vzz holds 1.07 electrons, and the two across it 1.39 each on average. These counts move charge from anions to cations, so they compare only between sites with like neighbours, and to about 0.03 electron. In our tests such counts followed large changes of a gradient, but not always those of about 10%.", "Where the asymmetry is near 1, Vzz's sign and axis say little.", "The remaining notes are on the crystal's structure and ground state.", "Its volume ends 5% smaller than in the measured structure from which it began. The calculation leaves out thermal and zero-point expansion.", "The magnetic order is undecided, since the lowest states are too close to rank with confidence."]}, "run_times": {"this_property": ["Our DFT code, r²SCAN+rVV10 single point with electric field gradients (49 atoms, 112 k-points, spin-polarised): 88 s on 16 vCPUs (AMD EPYC).", "Our DFT code, r²SCAN+rVV10 single point (49 atoms, 112 k-points, spin-polarised): 2.1 min on 16 vCPUs (AMD EPYC).", "Together these used 57 vCPU-minutes."]}}